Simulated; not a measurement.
{"formula": "LiO2", "space_group": "Pbca", "property": "orbital make-up of the electronic states", "method": {"name": "r²SCAN, with Löwdin's projections of the states", "program": "our DFT code", "known_error": "In our tests on 61 crystals, our DFT code and VASP agreed within 0.05 eV on a centre and 1 point on a share nine times in ten, but another choice of orbitals often changes a share by 10 to 60% of itself, and typically moves a centre by 0.1 eV, or by 0.3 for an early metal's d and 0.7 for a metal's p."}, "notes": ["Our DFT code projects the states on free atoms' orbitals, made orthogonal by Löwdin's method, and our own script averages over energy, so counts and shares are approximate.", "A shell's centre is the mean energy of the middle 80% of its filled states, over all its element's atoms, and its marks are the means around their 10% and 90% points. Its count includes its share of the bonds, so a formally empty shell has one too.", "What a shell has below the lowest energy that is counted, as in the 2s bands of N, O and F, is left out, so its count can be short.", "Energies are from the valence-band top, and states are counted down to −12 eV. A shell may have gaps between its marks, so its centre is a mean and needn't be a level. Weight in a distant band can pull a mark far out, and the centre too.", "The shares of the highest filled and the lowest empty state are means over any states that are degenerate with them. Those within 0.3 eV can differ, since a flatter band nearby can outweigh that state.", "The rest of the states lies in shells that aren't named, such as most elements' outer s, or in no orbital, as between the atoms. Most metals' empty p shells aren't projected on, so their neighbours' counts and shares take in part of that weight."], "caution": "The crystal's structure or ground state is in some doubt; see the notes after the results.", "structure": {"cell": {"a": 5.138, "b": 5.957, "c": 7.368}, "sites": [["Li", "8c", 0.0873, 0.2008, 0.12], ["O", "8c", 0.0888, -0.0059, 0.3374], ["O", "8c", 0.242, 0.0402, 0.4774]], "relaxed_in": "r²SCAN", "starting_structure": "a guess, made by putting other elements into another crystal's structure, and relaxing or resizing it with learned potentials"}, "values": {"filled_shells": {"O 2p": {"electrons_per_atom": 4.3, "centre_eV": -4.65, "lower_mark_eV": -7.8, "upper_mark_eV": -0.7}}, "shares_within_0.3_eV_of_the_valence_band_top_percent": {"O 2p": 99, "the rest": 1}, "shares_within_0.3_eV_of_the_conduction_band_bottom_percent": {"O 2p": 97, "the rest": 3}, "shares_of_the_highest_filled_state_percent": {"O 2p": 99, "the rest": 1}, "shares_of_the_lowest_empty_state_percent": {"O 2p": 95, "the rest": 5}}, "ground_state": {"method": "r²SCAN", "program": "our DFT code", "energy_above_hull_meV_per_atom": 97, "magnetic_order": "none"}, "notes_on_the_results": {"notes": ["The remaining notes are on the crystal's structure and ground state.", "Another structure of this formula, one from the Materials Project in space group Pnnm, lies 56 meV per atom below the crystal.", "At its size, the gap in r²SCAN is typically 20 to 40% too narrow, by our tests, and can be under half the real one."]}, "run_times": {"this_property": ["Our DFT code, r²SCAN single point with density of states (24 atoms, 120 k-points, 880-point k-mesh for the density of states): 23 s on 16 vCPUs (AMD EPYC)."]}}